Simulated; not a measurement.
{"formula": "TaPd6Ga", "space_group": "P4/mmm", "property": "orbital make-up of the electronic states", "method": {"name": "r²SCAN, with Löwdin's projections of the states", "program": "our DFT code", "known_error": "In our tests on 61 crystals, our DFT code and VASP agreed within 0.05 eV on a centre and 1 point on a share nine times in ten, but another choice of orbitals often changes a share by 10 to 60% of itself, and typically moves a centre by 0.1 eV, or by 0.3 for an early metal's d and 0.7 for a metal's p."}, "notes": ["Our DFT code projects the states on free atoms' orbitals, made orthogonal by Löwdin's method, and our own script averages over energy, so counts and shares are approximate.", "A shell's centre is the mean energy of the middle 80% of its filled states, over all its element's atoms, and its marks are the means around their 10% and 90% points. Its count includes its share of the bonds, so a formally empty shell has one too.", "Energies are from the Fermi level, and states are counted down to −12 eV, or −17 for Ta 5d, Ga 4s and Ga 4p. A shell may have gaps between its marks, so its centre is a mean and needn't be a level. Weight in a distant band can pull a mark far out, and the centre too.", "Densities of states are of both spins, and are converged to about 5%, except beside narrow peaks and in dips. Those at the Fermi level are averaged over about 0.1 eV, so beside a steep edge they take in its tail.", "The rest of the states lies in shells that aren't named, such as most elements' outer s, or in no orbital, as between the atoms. Most metals' empty p shells aren't projected on, so their neighbours' counts and shares take in part of that weight.", "These states are calculated without spin–orbit coupling, which would split Ta 5d."], "values": {"filled_shells": {"Ta 5d": {"electrons_per_atom": 3.6, "centre_eV": -3.82, "lower_mark_eV": -5.9, "upper_mark_eV": -1.2}, "Pd 4d": {"electrons_per_atom": 9.2, "centre_eV": -3.5, "lower_mark_eV": -5.6, "upper_mark_eV": -1.5}, "Ga 4s": {"electrons_per_atom": 1.3, "centre_eV": -6.63, "lower_mark_eV": -8.8, "upper_mark_eV": -1.5}, "Ga 4p": {"electrons_per_atom": 2.0, "centre_eV": -4.14, "lower_mark_eV": -6.3, "upper_mark_eV": -1.2}}, "states_at_the_fermi_level_per_eV_per_atom": 0.14, "mean_states_per_eV_per_atom_in_ranges_from_the_fermi_level": {"−1.5 to 0 eV": 0.58, "−0.3 to 0 eV": 0.16, "0 to 0.3 eV": 0.15, "0 to 1.5 eV": 0.68}, "shares_at_the_fermi_level_percent": {"Pd 4d": 32, "Ga 4p": 25, "Ta 5d": 18, "Ga 4s": 2, "the rest": 22}, "states_at_the_fermi_level_per_eV_per_atom_of_its_element": {"Ta 5d": 0.2, "Pd 4d": 0.058, "Ga 4s": 0.021, "Ga 4p": 0.28}}, "structure": {"cell": {"a": 3.911, "c": 7.811}, "sites": [["Ta", "1a", 0, 0, 0], ["Pd", "1c", 0.5, 0.5, 0], ["Pd", "1d", 0.5, 0.5, 0.5], ["Pd", "4i", 0, 0.5, 0.2462], ["Ga", "1b", 0, 0, 0.5]], "relaxed_in": "r²SCAN", "starting_structure": "a calculated one from the Alexandria database"}, "ground_state": {"method": "r²SCAN", "program": "our DFT code", "energy_above_hull_meV_per_atom": 0, "magnetic_order": "none"}, "notes_on_the_results": {"notes": ["Within 1.5 eV of the Fermi level the density of states, per eV and atom and averaged over about 0.1 eV, is highest (1.01) at +1.35 eV. Within 1.5 eV of the Fermi level it is lowest (0.13) at +0.05 eV."]}, "run_times": {"this_property": ["Our DFT code, r²SCAN single point with density of states (8 atoms, 405 k-points, 2,601-point k-mesh for the density of states): 14 s on 16 vCPUs (AMD EPYC)."]}}